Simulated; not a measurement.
{"material": "amorphous Al₁O₁.₂₉N₀.₁₄ on monolayer MoSe₂", "family": "amorphous insulators on monolayer channels", "design": {"channel": "MoSe2", "host": "Al", "guest": null, "share": 0.4, "nitrogen": 0.1}, "what": "one periodic stack of amorphous Al₁O₁.₂₉N₀.₁₄ and monolayer MoSe₂, with two interfaces", "formula": "Al61Mo12H8N9O82Se24", "method": "A stack is periodic, with one perfect trigonal prismatic sheet of 12 formula units between the two faces of a film of the insulator. The film was melted and quenched alone by the learned potential PET-MAD, with every mass set to 25 u, and four hydrogens on each face, which extra anions balance (two H₂O in an oxide). Restraints kept it within 21 Å, the anions apart, and each hydrogen on an anion near its face. That potential, with D3's dispersion, laid the sheet on the film and set the stack's height. Then r²SCAN+rVV10 relaxed its atoms for up to about eight steps at Γ, and r²SCAN at one other k-point lined up the sheet and the film's middle by the potentials at their atoms. The insulator's edges are medians over 6 cells of the glass alone, which PET-MAD quenched and r²SCAN relaxed. They are from PBE0 with 1/ε∞ of exact exchange, in one snapshot of PET-MAD's zero-point and 300 K vibrations. The sheet is cut from the 2H crystal, as r²SCAN+rVV10 relaxes that. Its edges are the free sheet's in HSE06, each moved as spin–orbit coupling moves r²SCAN's. The code is our DFT code, but for the crystal, the spin–orbit shifts and the glass's ε∞, which are VASP's.", "check_against_measurements": {"summary": "This method failed its check, against 20 barriers for holes by photoemission on MoS₂ and WS₂ of one or more layers. A change of insulator was 1.31 eV off (root mean square), where 0.5 was allowed and predicting no change gives 1.28. The values were 1.0 eV off, and the worst, one each of TiO₂ and ZnO, 2.5 eV. Three changes of channel on silica were 0.95 eV off, against 0.57. Six conduction edges by internal photoemission were from 0.4 eV too low to 1.4 eV too high. These figures are from before hydrogen was tethered to the anions in the melt. The channel's gap, which the barrier for electrons subtracts, is unchecked, as are the density, the permittivity and the bonds.", "properties": {}}, "caveats": ["The barriers rest on the dipoles of the film's faces, which the potential and the assumed amount of hydrogen set, and the standard errors leave that out. The potential feels no long-range field, and nothing keeps a film unpolarised. So a stack's barriers are for the film's middle, between faces whose own can differ by 2 eV. An insulator that is grown on a sheet may meet it quite differently, and its screening of the sheet's gap isn't included.", "A stack has a gap if r²SCAN gives it over 0.3 eV at its one k-point. The others are averaged in, and the mean is unsound if they are the majority.", "By our own rule, a cell is partly crystallised if its cations' strongest Bragg peak is over half a perfect crystal's. Glassy ones have 0.15 to 0.4 of it, and some lie between.", "The hybrid's gaps of these glasses can miss those of real films by about 2 eV either way. Silica's is 9.9 eV against a measured 8.9 (Afanas'ev and Stesmans, 2000).", "The quick quench leaves defects in some films, such as molecules of water, or silicon with under four anions."], "this_stack": {"electron_barrier_ev": 1.536, "hole_barrier_ev": 3.142, "r2scan_gap_at_one_k_point_ev": 1.953}, "mean_of_all_stacks": {"electron_barrier_ev": 1.577, "hole_barrier_ev": 3.103, "percent_with_a_gap": 100.0}, "partly_crystallised": false, "strongest_bragg_peak_of_the_cations": 0.183, "closest_pair_across_without_hydrogen": {"atoms": "Se–O", "angstrom": 2.83}, "hydrogens_on_no_anion": 0, "oxygens_with_two_or_more_hydrogens": 1, "quench_ps": 13.8, "structure_from_learned_potential": {"lattice_angstrom": [[11.46, 0.0, 0.0], [-5.73, 9.924, 0.0], [0.0, 0.0, 23.314]], "sites_fractional": [["Mo", 0.1679, 0.6855, 0.0685], ["Se", 0.8339, 0.3509, 0.9974], ["Se", 0.8354, 0.3525, 0.1394], ["Mo", 0.3348, 0.0176, 0.0704], ["Se", 0.0019, 0.6867, 0.9977], ["Se", 0.0017, 0.6846, 0.1403], ["Mo", 0.1687, 0.1864, 0.0702], ["Se", 0.8363, 0.8529, 0.9984], ["Se", 0.8355, 0.8525, 0.1406], ["Mo", 0.3365, 0.5216, 0.0704], ["Se", 0.0032, 0.1843, 0.9978], ["Se", 0.0013, 0.1868, 0.1403], ["Mo", 0.5034, 0.8528, 0.0701], ["Se", 0.1701, 0.519, 0.9976], ["Se", 0.1654, 0.5182, 0.1378], ["Mo", 0.5023, 0.3534, 0.0703], ["Se", 0.1691, 0.0194, 0.9994], ["Se", 0.1682, 0.0186, 0.1412], ["Mo", 0.6699, 0.6866, 0.0694], ["Se", 0.3356, 0.3556, 0.0007], ["Se", 0.3357, 0.3541, 0.1414], ["Mo", 0.8357, 0.019, 0.0696], ["Se", 0.5023, 0.6866, 0.9987], ["Se", 0.505, 0.6873, 0.1408], ["Mo", 0.6691, 0.1844, 0.0697], ["Se", 0.3373, 0.853, 0.9991], ["Se", 0.3338, 0.8497, 0.1405], ["Mo", 0.8363, 0.5192, 0.0688], ["Se", 0.5007, 0.1854, 0.9998], ["Se", 0.5026, 0.1852, 0.1411], ["Mo", 0.0018, 0.8517, 0.0698], ["Se", 0.6684, 0.5182, 0.9988], ["Se", 0.6708, 0.5202, 0.1401], ["Mo", 0.001, 0.3512, 0.0678], ["Se", 0.6694, 0.0182, 0.9988], ["Se", 0.6693, 0.0191, 0.1411], ["O", 0.8741, 0.3856, 0.3652], ["O", 0.4238, 0.1247, 0.3053], ["O", 0.3012, 0.8002, 0.7943], ["Al", 0.2974, 0.7235, 0.7292], ["O", 0.2318, 0.7967, 0.6793], ["O", 0.9217, 0.4456, 0.5644], ["Al", 0.6663, 0.7903, 0.34], ["O", 0.7824, 0.2633, 0.8033], ["O", 0.0983, 0.1111, 0.3259], ["Al", 0.1812, 0.5174, 0.3041], ["Al", 0.1623, 0.5998, 0.4751], ["N", 0.5367, 0.5461, 0.8634], ["Al", 0.0227, 0.6145, 0.5816], ["O", 0.3168, 0.2268, 0.3668], ["Al", 0.5613, 0.5361, 0.5959], ["Al", 0.2763, 0.0562, 0.4626], ["Al", 0.4691, 0.289, 0.3305], ["O", 0.5852, 0.0088, 0.6704], ["O", 0.9323, 0.9057, 0.3886], ["O", 0.2414, 0.3229, 0.6948], ["N", 0.1071, 0.8485, 0.3137], ["O", 0.7176, 0.554, 0.562], ["Al", 0.7083, 0.5331, 0.322], ["O", 0.8624, 0.6176, 0.3721], ["Al", 0.4902, 0.6783, 0.8325], ["O", 0.7791, 0.4558, 0.4672], ["O", 0.0473, 0.6398, 0.8439], ["O", 0.4976, 0.4525, 0.4627], ["O", 0.1484, 0.9117, 0.6186], ["O", 0.6798, 0.8196, 0.6491], ["Al", 0.9292, 0.7782, 0.3439], ["O", 0.5884, 0.2912, 0.5211], ["O", 0.5062, 0.0291, 0.773], ["Al", 0.456, 0.1471, 0.7512], ["O", 0.5126, 0.6977, 0.3038], ["O", 0.0833, 0.971, 0.488], ["Al", 0.7609, 0.9481, 0.824], ["O", 0.9912, 0.2753, 0.7463], ["O", 0.3238, 0.2244, 0.9026], ["O", 0.8668, 0.0311, 0.4752], ["Al", 0.5847, 0.9416, 0.7419], ["O", 0.6955, 0.3608, 0.6201], ["O", 0.1207, 0.9437, 0.8329], ["N", 0.0151, 0.425, 0.2645], ["O", 0.4328, 0.5794, 0.6371], ["Al", 0.7381, 0.0611, 0.5004], ["O", 0.3084, 0.5804, 0.2479], ["O", 0.6083, 0.2472, 0.714], ["O", 0.2581, 0.3569, 0.8084], ["Al", 0.5586, 0.6723, 0.6926], ["O", 0.3148, 0.0718, 0.7061], ["O", 0.468, 0.7717, 0.7125], ["Al", 0.1321, 0.3939, 0.7061], ["Al", 0.0788, 0.4201, 0.5577], ["O", 0.2522, 0.4197, 0.332], ["O", 0.7163, 0.2139, 0.2723], ["O", 0.2679, 0.4558, 0.5457], ["O", 0.5661, 0.7302, 0.41], ["Al", 0.9243, 0.5901, 0.7857], ["Al", 0.9304, 0.0422, 0.3513], ["Al", 0.4564, 0.9357, 0.8384], ["Al", 0.7808, 0.301, 0.7318], ["Al", 0.9914, 0.9011, 0.7781], ["Al", 0.3281, 0.3508, 0.5049], ["O", 0.824, 0.8294, 0.8146], ["O", 0.5417, 0.6489, 0.5377], ["O", 0.9642, 0.2012, 0.3825], ["Al", 0.4049, 0.7316, 0.4032], ["O", 0.3379, 0.6617, 0.4714], ["O", 0.999, 0.7168, 0.5319], ["O", 0.2037, 0.5439, 0.7458], ["Al", 0.5985, 0.9038, 0.62], ["O", 0.947, 0.6434, 0.6419], ["Al", 0.9336, 0.1045, 0.7285], ["O", 0.1282, 0.415, 0.6327], ["N", 0.4551, 0.0839, 0.6002], ["O", 0.0628, 0.4263, 0.4758], ["Al", 0.1144, 0.8923, 0.5451], ["Al", 0.7511, 0.412, 0.5451], ["O", 0.614, 0.3883, 0.3728], ["Al", 0.298, 0.407, 0.6241], ["Al", 0.876, 0.1684, 0.6117], ["O", 0.8067, 0.2338, 0.6628], ["O", 0.0873, 0.6571, 0.4249], ["Al", 0.7705, 0.5118, 0.6636], ["O", 0.3229, 0.9535, 0.8715], ["O", 0.9265, 0.073, 0.6536], ["O", 0.4594, 0.1584, 0.4354], ["O", 0.7566, 0.7125, 0.3163], ["O", 0.885, 0.1015, 0.8497], ["Al", 0.4075, 0.5203, 0.2868], ["Al", 0.562, 0.0848, 0.2966], ["O", 0.9409, 0.8571, 0.6988], ["O", 0.2792, 0.9297, 0.5133], ["Al", 0.444, 0.2285, 0.5652], ["Al", 0.2071, 0.4794, 0.8212], ["Al", 0.2394, 0.2232, 0.7556], ["Al", 0.6219, 0.1812, 0.6457], ["Al", 0.3973, 0.7521, 0.2806], ["Al", 0.2077, 0.801, 0.3743], ["N", 0.3764, 0.2151, 0.7979], ["N", 0.5124, 0.4414, 0.2842], ["O", 0.9817, 0.2393, 0.5508], ["O", 0.5732, 0.6497, 0.7667], ["Al", 0.383, 0.6466, 0.5482], ["Al", 0.6928, 0.6441, 0.8146], ["Al", 0.0585, 0.7948, 0.6806], ["O", 0.2231, 0.9627, 0.3989], ["O", 0.3128, 0.1865, 0.5118], ["N", 0.5748, 0.865, 0.8296], ["Al", 0.3114, 0.9729, 0.6507], ["O", 0.7645, 0.9974, 0.7488], ["N", 0.2674, 0.6801, 0.3424], ["O", 0.3911, 0.879, 0.4033], ["Al", 0.84, 0.709, 0.5389], ["O", 0.6364, 0.1041, 0.3707], ["Al", 0.186, 0.2655, 0.3729], ["Al", 0.1735, 0.8175, 0.8271], ["O", 0.5944, 0.1046, 0.8755], ["Al", 0.8338, 0.3782, 0.2878], ["O", 0.175, 0.2782, 0.4503], ["O", 0.8147, 0.2135, 0.4622], ["Al", 0.5114, 0.0427, 0.4229], ["O", 0.7788, 0.5629, 0.814], ["O", 0.3294, 0.6141, 0.8558], ["N", 0.4157, 0.365, 0.5866], ["O", 0.5629, 0.0032, 0.4889], ["Al", 0.8612, 0.895, 0.643], ["Al", 0.9061, 0.5218, 0.4141], ["O", 0.4805, 0.921, 0.2711], ["O", 0.0642, 0.0818, 0.7582], ["O", 0.8983, 0.8584, 0.5758], ["O", 0.7882, 0.4933, 0.2692], ["Al", 0.918, 0.9145, 0.4637], ["Al", 0.2825, 0.0851, 0.8586], ["O", 0.8578, 0.4791, 0.7242], ["Al", 0.2247, 0.0479, 0.3348], ["O", 0.6529, 0.5751, 0.666], ["O", 0.7655, 0.9609, 0.3297], ["Al", 0.3939, 0.3539, 0.8493], ["O", 0.172, 0.6192, 0.554], ["O", 0.0499, 0.4104, 0.8519], ["O", 0.4506, 0.8214, 0.5754], ["Al", 0.925, 0.2591, 0.8257], ["Al", 0.9969, 0.2424, 0.4685], ["O", 0.0397, 0.7611, 0.7596], ["Al", 0.5957, 0.6381, 0.4677], ["Al", 0.5854, 0.3485, 0.4491], ["O", 0.7268, 0.0389, 0.5757], ["Al", 0.4347, 0.9588, 0.5434], ["Al", 0.81, 0.2163, 0.3866], ["O", 0.7793, 0.7411, 0.4745], ["H", 0.0081, 0.3376, 0.2493], ["H", 0.5385, 0.4333, 0.2431], ["H", 0.105, 0.8137, 0.2732], ["H", 0.0352, 0.4796, 0.2272], ["H", 0.5769, 0.1519, 0.9055], ["H", 0.0576, 0.5663, 0.8611], ["H", 0.5567, 0.5524, 0.9063], ["H", 0.6651, 0.1712, 0.8477]]}, "structure_after_r2scan": {"lattice_angstrom": [[11.46, 0.0, 0.0], [-5.73, 9.924, 0.0], [0.0, 0.0, 23.314]], "sites_fractional": [["Mo", 0.1725, 0.7133, 0.0684], ["Se", 0.8386, 0.3779, 0.9972], ["Se", 0.8402, 0.3786, 0.1398], ["Mo", 0.3399, 0.0455, 0.0699], ["Se", 0.006, 0.7135, 0.9975], ["Se", 0.0066, 0.7115, 0.1411], ["Mo", 0.1738, 0.2129, 0.0697], ["Se", 0.8402, 0.8792, 0.9984], ["Se", 0.8401, 0.8792, 0.1417], ["Mo", 0.3405, 0.5474, 0.0699], ["Se", 0.0072, 0.2109, 0.9974], ["Se", 0.007, 0.2136, 0.1406], ["Mo", 0.5077, 0.8795, 0.0704], ["Se", 0.174, 0.5463, 0.997], ["Se", 0.1707, 0.5463, 0.1379], ["Mo", 0.5065, 0.3795, 0.07], ["Se", 0.1723, 0.0446, 0.9991], ["Se", 0.1734, 0.0458, 0.1413], ["Mo", 0.674, 0.7132, 0.07], ["Se", 0.3399, 0.3811, 0.9991], ["Se", 0.3399, 0.3805, 0.1412], ["Mo", 0.8408, 0.0457, 0.07], ["Se", 0.5075, 0.7135, 0.9985], ["Se", 0.5077, 0.7132, 0.1413], ["Mo", 0.6733, 0.2115, 0.0698], ["Se", 0.3422, 0.8797, 0.9988], ["Se", 0.3384, 0.8777, 0.1409], ["Mo", 0.8407, 0.5457, 0.0693], ["Se", 0.5064, 0.2125, 0.999], ["Se", 0.507, 0.2122, 0.1414], ["Mo", 0.006, 0.8784, 0.0703], ["Se", 0.6739, 0.546, 0.9991], ["Se", 0.675, 0.5464, 0.1409], ["Mo", 0.0058, 0.378, 0.0679], ["Se", 0.6746, 0.0447, 0.999], ["Se", 0.6742, 0.046, 0.1416], ["O", 0.8729, 0.3784, 0.3649], ["O", 0.4236, 0.1155, 0.3051], ["O", 0.2986, 0.7964, 0.7945], ["Al", 0.2945, 0.7183, 0.7299], ["O", 0.228, 0.7883, 0.6789], ["O", 0.9203, 0.439, 0.5645], ["Al", 0.6667, 0.7834, 0.3392], ["O", 0.7803, 0.2578, 0.8039], ["O", 0.0983, 0.1034, 0.3264], ["Al", 0.1822, 0.5095, 0.3047], ["Al", 0.1621, 0.5934, 0.4752], ["N", 0.5359, 0.5435, 0.8632], ["Al", 0.0213, 0.608, 0.5821], ["O", 0.3175, 0.2182, 0.3669], ["Al", 0.5607, 0.5298, 0.5955], ["Al", 0.2773, 0.0505, 0.4618], ["Al", 0.4695, 0.2803, 0.33], ["O", 0.5829, 0.003, 0.6711], ["O", 0.9322, 0.899, 0.3887], ["O", 0.2392, 0.3183, 0.695], ["N", 0.1077, 0.841, 0.3133], ["O", 0.7165, 0.547, 0.5616], ["Al", 0.7087, 0.5263, 0.3216], ["O", 0.8624, 0.6106, 0.3722], ["Al", 0.488, 0.6746, 0.8321], ["O", 0.7782, 0.4482, 0.467], ["O", 0.0451, 0.6377, 0.8448], ["O", 0.4969, 0.4461, 0.4625], ["O", 0.1474, 0.9048, 0.6176], ["O", 0.6779, 0.8148, 0.6496], ["Al", 0.9296, 0.7712, 0.3441], ["O", 0.5869, 0.2848, 0.521], ["O", 0.5046, 0.0251, 0.7735], ["Al", 0.4532, 0.142, 0.7511], ["O", 0.5141, 0.689, 0.3027], ["O", 0.0826, 0.9639, 0.4879], ["Al", 0.759, 0.9437, 0.8247], ["O", 0.9897, 0.2708, 0.7468], ["O", 0.3239, 0.2236, 0.9029], ["O", 0.8671, 0.0259, 0.4752], ["Al", 0.5821, 0.9362, 0.7429], ["O", 0.6935, 0.3541, 0.62], ["O", 0.1182, 0.9405, 0.8325], ["N", 0.0152, 0.413, 0.2652], ["O", 0.431, 0.5748, 0.6362], ["Al", 0.7389, 0.0563, 0.5006], ["O", 0.3081, 0.5723, 0.248], ["O", 0.6067, 0.242, 0.7141], ["O", 0.256, 0.3542, 0.8088], ["Al", 0.5558, 0.6671, 0.6923], ["O", 0.313, 0.0616, 0.7061], ["O", 0.465, 0.7661, 0.7132], ["Al", 0.13, 0.3895, 0.7062], ["Al", 0.0778, 0.414, 0.5575], ["O", 0.2536, 0.4113, 0.3318], ["O", 0.7153, 0.208, 0.2714], ["O", 0.2669, 0.4492, 0.5457], ["O", 0.5656, 0.7228, 0.4095], ["Al", 0.9235, 0.5855, 0.7858], ["Al", 0.9304, 0.0355, 0.3511], ["Al", 0.454, 0.9322, 0.8388], ["Al", 0.7791, 0.2952, 0.7323], ["Al", 0.9892, 0.8968, 0.7779], ["Al", 0.3277, 0.3439, 0.5053], ["O", 0.8215, 0.8244, 0.8143], ["O", 0.5415, 0.6417, 0.5375], ["O", 0.9635, 0.1943, 0.3823], ["Al", 0.404, 0.724, 0.4033], ["O", 0.3379, 0.6554, 0.4718], ["O", 0.998, 0.7105, 0.5323], ["O", 0.1997, 0.5389, 0.7463], ["Al", 0.5971, 0.8991, 0.6206], ["O", 0.9441, 0.6369, 0.642], ["Al", 0.931, 0.1, 0.7287], ["O", 0.1264, 0.4093, 0.6326], ["N", 0.4544, 0.0773, 0.5999], ["O", 0.0629, 0.4198, 0.4759], ["Al", 0.1167, 0.8854, 0.5438], ["Al", 0.7498, 0.4052, 0.5448], ["O", 0.6135, 0.3819, 0.3727], ["Al", 0.2968, 0.4009, 0.6241], ["Al", 0.8752, 0.1636, 0.612], ["O", 0.8054, 0.2277, 0.6634], ["O", 0.0866, 0.6497, 0.425], ["Al", 0.7683, 0.5048, 0.6638], ["O", 0.3203, 0.9512, 0.8712], ["O", 0.9249, 0.0678, 0.6538], ["O", 0.4606, 0.1517, 0.4349], ["O", 0.7572, 0.7055, 0.3162], ["O", 0.8829, 0.0969, 0.8506], ["Al", 0.4079, 0.5121, 0.2859], ["Al", 0.5627, 0.0768, 0.2959], ["O", 0.9404, 0.853, 0.6985], ["O", 0.2803, 0.9232, 0.5125], ["Al", 0.443, 0.2221, 0.5653], ["Al", 0.204, 0.4756, 0.8219], ["Al", 0.2362, 0.2204, 0.7566], ["Al", 0.6201, 0.1747, 0.646], ["Al", 0.3985, 0.7433, 0.2804], ["Al", 0.2087, 0.7938, 0.3738], ["N", 0.3742, 0.2124, 0.7974], ["N", 0.5129, 0.4329, 0.2836], ["O", 0.9812, 0.2331, 0.551], ["O", 0.5704, 0.6439, 0.7662], ["Al", 0.3835, 0.6398, 0.549], ["Al", 0.6907, 0.6392, 0.8141], ["Al", 0.0565, 0.7892, 0.6803], ["O", 0.2226, 0.9546, 0.3989], ["O", 0.3131, 0.18, 0.5112], ["N", 0.5726, 0.8618, 0.8295], ["Al", 0.3102, 0.9649, 0.6502], ["O", 0.7625, 0.9929, 0.7494], ["N", 0.2686, 0.6729, 0.3424], ["O", 0.392, 0.8724, 0.403], ["Al", 0.8389, 0.7028, 0.5393], ["O", 0.6373, 0.0972, 0.3702], ["Al", 0.1874, 0.2577, 0.3728], ["Al", 0.1718, 0.8153, 0.8273], ["O", 0.59, 0.1036, 0.8762], ["Al", 0.8341, 0.3718, 0.2869], ["O", 0.1744, 0.2708, 0.4502], ["O", 0.8153, 0.2082, 0.4622], ["Al", 0.5121, 0.0358, 0.4223], ["O", 0.7765, 0.5578, 0.8125], ["O", 0.3277, 0.6105, 0.8557], ["N", 0.4142, 0.3584, 0.5867], ["O", 0.564, 0.9974, 0.4885], ["Al", 0.8592, 0.8897, 0.6431], ["Al", 0.9055, 0.5145, 0.4142], ["O", 0.4813, 0.9123, 0.271], ["O", 0.0618, 0.0778, 0.7582], ["O", 0.8926, 0.8511, 0.5759], ["O", 0.7908, 0.4886, 0.2691], ["Al", 0.9175, 0.9084, 0.4638], ["Al", 0.2796, 0.0832, 0.8586], ["O", 0.857, 0.4733, 0.7245], ["Al", 0.2245, 0.0394, 0.3345], ["O", 0.6509, 0.5688, 0.6656], ["O", 0.766, 0.9541, 0.3291], ["Al", 0.3928, 0.3519, 0.8494], ["O", 0.17, 0.6121, 0.5541], ["O", 0.0471, 0.406, 0.8527], ["O", 0.4504, 0.8153, 0.5753], ["Al", 0.9229, 0.2545, 0.8267], ["Al", 0.9973, 0.2358, 0.4683], ["O", 0.038, 0.7561, 0.7594], ["Al", 0.5957, 0.6312, 0.4673], ["Al", 0.5854, 0.3416, 0.4489], ["O", 0.7252, 0.0347, 0.5761], ["Al", 0.4355, 0.9529, 0.5428], ["Al", 0.8104, 0.2099, 0.3866], ["O", 0.7788, 0.7349, 0.4745], ["H", 0.0057, 0.3216, 0.2549], ["H", 0.5388, 0.4252, 0.2424], ["H", 0.1032, 0.8064, 0.2726], ["H", 0.0372, 0.4603, 0.2261], ["H", 0.5655, 0.1538, 0.9021], ["H", 0.0553, 0.566, 0.8634], ["H", 0.5558, 0.5484, 0.906], ["H", 0.6617, 0.1684, 0.8484]]}, "definitions": "The barrier for holes is the channel's valence edge less the insulator's, and that for electrons is the insulator's conduction edge less the channel's. By our own rule, the glass's valence edge passes over one filled level for every 20 anions, which in oxides usually puts it 0.2 to 0.7 eV under the highest, and with nitrogen can put it further. Its conduction edge passes over up to as many empty levels that are spread over fewer than ten atoms.", "run_times": ["r²SCAN and HSE06 on the channel in our DFT code, 2 runs (3 to 12 atoms): 10 to 58 s each on 16 vCPUs (AMD EPYC).", "melt, quench and vibrations of the glass with PET-MAD, 6 runs (124 atoms): 1,336 to 3,092 s each on 4 vCPUs (AMD EPYC, Intel Xeon).", "r²SCAN relaxation of the glass in our DFT code, 6 runs (124 atoms): 96 to 401 s each on 16 vCPUs (AMD EPYC, Intel Xeon).", "levels of the glass in our DFT code, once with HSE06 and twice with dielectric-dependent PBE0, 6 runs (124 atoms): 102 to 258 s each on 16 vCPUs (AMD EPYC, Intel Xeon).", "melt and quench of the film with PET-MAD, 16 runs (160 atoms): 1,714 to 3,637 s each on 4 vCPUs (AMD EPYC).", "relaxation of the sheet on the film with PET-MAD and D3, 16 runs (196 atoms): 605 to 812 s each on 4 vCPUs (AMD EPYC).", "r²SCAN+rVV10 relaxation of the stack in our DFT code, 16 runs (196 atoms): 85 to 133 s each on 16 vCPUs (AMD EPYC, Intel Xeon)."]}